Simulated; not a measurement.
{"formula": "Co2Sn3Te3", "space_group": "R-3", "property": "band gap", "method": {"name": "HSE06, without phonons or spin–orbit coupling, but for the values that name the coupling", "program": "dft", "known_error": "In our tests on eight compounds of Cr, Fe, Co or Ni without moments, HSE06's gap was always wider than the measured one, by 0.5 to 2.3 eV, about as much as it lay above plain r²SCAN's."}, "notes": ["HSE06's band edges were sought on its k-mesh, at points where the ground state's bands lie at or near their edges, and where its own levels pointed to a narrower gap. So a place that symmetry doesn't fix is usually taken from those bands, and is only rough.", "The change that spin–orbit coupling makes to the gap is from HSE06 made self-consistent with it.", "Coordinates of k are in the reciprocal axes of the conventional cell."], "values": {"band_gap_eV": 1.07, "gap_type": "indirect, but nearly direct", "valence_top_at": "Γ", "conduction_bottom_at": "near k = (0.19, 0.22, 0.66)", "least_direct_gap_eV": 1.09, "least_direct_gap_at": "Γ", "band_gap_with_spin_orbit_eV": 1.04, "gap_type_with_spin_orbit": "direct, or nearly so", "least_direct_gap_with_spin_orbit_eV": 1.04}, "structure": {"cell": {"a": 12.929, "c": 15.806}, "sites": [["Co", "6c", 0, 0, 0.2478], ["Co", "18f", 0.0007, 0.4986, 0.7538], ["Sn", "18f", 0.0047, 0.1635, 0.661], ["Sn", "18f", 0.0508, 0.2687, 0.9483], ["Te", "18f", 0.0115, 0.8376, 0.8341], ["Te", "18f", 0.0558, 0.4505, 0.1049]], "relaxed_in": "r²SCAN", "starting_structure": "a calculated one from the Materials Project"}, "ground_state": {"method": "r²SCAN", "program": "dft", "energy_above_hull_meV_per_atom": 0, "band_gap_eV": 0.73, "band_gap_with_spin_orbit_eV": 0.7, "magnetic_order": "none"}, "run_times": {"this_property": ["HSE06 single point with band energies, 2 runs (32 atoms, 2×2×2 k-mesh): 37 s (bands at 2 k-points) and 42 s (bands at 5 k-points) on 32 vCPUs (AMD EPYC).", "HSE06 single point (32 atoms, 2×2×2 k-mesh): 5.3 min on 16 vCPUs (Intel Xeon).", "HSE06+SOC single point with band energies (32 atoms, 2×2×2 k-mesh, bands at 2 k-points): 14 min on 8 vCPUs (AMD EPYC).", "Together these used 4.0 vCPU-hours."]}}